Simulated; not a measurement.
{"material": "amorphous Ni₅₀W₂₄Ta₁₄B₁₂", "nominal_atomic_percent": {"B": 12.0, "Ni": 50.0, "Ta": 14.0, "W": 24.0}, "how_its_cells_were_made": "The learned potential PET-MAD-S 1.6 cooled 6 melts of about 100 atoms (starting temperature 4400 to 4500 K) at 120 K/ps, with its pressure corrected to DFT's, to 45% of their starting temperature, and then to 300 K in a few ps. VASP, in r²SCAN at one k-point, without spin, then relaxed each glass's atoms and volume at 0 K. So fast a quench leaves more disorder than a real glass has, and the composition may really crystallise or unmix.", "cell": "Number 3 of 5. One cell's values scatter about the glass's.", "atoms_in_the_cell": {"B": 12, "Ni": 50, "Ta": 14, "W": 24}, "structure": {"method": "A learned potential's quench, relaxed in r²SCAN by VASP.", "cubic_cell_side_angstrom": 10.734, "positions_angstrom": {"B": [[8.27, 0.33, 9.98], [10.02, 1.23, 6.42], [7.52, 0.39, 4.48], [0.5, 4.05, 8.36], [1.93, 6.74, 6.24], [7.66, 1.77, 0.48], [8.4, 5.67, 5.61], [7.94, 3.8, 5.56], [5.72, 7.73, 5.93], [6.17, 10.39, 3.61], [1.57, 4.36, 3.5], [1.86, 9.42, 8.25]], "Ni": [[1.26, 7.35, 1.65], [7.1, 1.17, 2.53], [6.94, 10.25, 0.6], [7.76, 5.22, 7.56], [0.8, 10.51, 9.58], [8.03, 7.56, 6.69], [0.25, 3.65, 10.45], [1.88, 9.79, 3.89], [0.81, 10.73, 7.05], [2.27, 5.09, 7.62], [5.71, 1.58, 0.39], [6.67, 9.53, 5.61], [3.04, 2.93, 3.99], [6.05, 7.14, 7.92], [2.99, 8.18, 5.28], [9.08, 9.31, 10.09], [4.55, 9.69, 4.47], [10.56, 8.8, 3.67], [0.46, 1.94, 8.61], [5.15, 10.71, 9.28], [7.75, 7.81, 0.89], [1.94, 7.49, 8.0], [10.16, 8.93, 1.32], [7.66, 4.72, 3.72], [0.81, 8.47, 5.98], [6.17, 6.13, 10.32], [7.83, 1.01, 6.44], [1.12, 8.22, 10.12], [10.11, 6.82, 0.07], [4.01, 6.65, 6.73], [3.15, 1.1, 0.07], [0.45, 0.71, 4.86], [3.16, 9.48, 9.87], [9.2, 2.14, 9.91], [4.51, 2.26, 2.26], [10.72, 0.25, 2.68], [9.52, 4.87, 9.28], [0.63, 2.57, 3.33], [9.38, 0.31, 8.21], [6.6, 3.11, 7.09], [9.09, 0.47, 1.05], [5.88, 8.63, 2.36], [9.69, 7.16, 5.09], [3.91, 6.97, 9.15], [2.39, 1.01, 2.57], [5.02, 4.5, 3.62], [7.16, 1.4, 8.8], [3.22, 8.24, 2.92], [4.72, 6.91, 4.2], [8.31, 5.36, 0.81]], "Ta": [[5.41, 0.79, 6.85], [5.72, 8.53, 10.15], [9.26, 9.77, 5.62], [7.29, 3.83, 9.76], [10.13, 4.55, 4.47], [6.02, 5.31, 5.74], [6.04, 2.42, 4.5], [7.32, 9.54, 8.12], [4.16, 9.05, 7.35], [1.08, 2.87, 6.27], [2.98, 0.74, 5.25], [10.48, 5.95, 7.12], [4.48, 10.54, 1.83], [1.8, 5.75, 10.22]], "W": [[9.17, 2.97, 1.77], [3.96, 3.07, 6.52], [9.21, 3.07, 7.37], [6.1, 6.17, 2.09], [3.79, 7.49, 0.77], [4.94, 4.9, 8.35], [9.34, 6.83, 2.59], [2.46, 3.23, 9.24], [6.6, 3.55, 1.71], [4.47, 4.33, 0.29], [8.23, 9.58, 2.91], [8.98, 2.07, 4.38], [10.27, 8.56, 8.12], [7.3, 7.41, 4.22], [1.21, 6.67, 4.04], [2.9, 5.07, 5.16], [2.87, 0.84, 8.17], [0.24, 4.97, 1.81], [2.28, 3.26, 1.4], [4.92, 2.42, 9.07], [0.6, 1.45, 0.59], [3.12, 5.6, 2.35], [1.76, 9.72, 1.3], [8.28, 7.02, 9.22]]}}, "density": {"method": "The volume that VASP's r²SCAN gave after the learned potential's quench.", "known_error": "Against 31 measured amorphous metals it was 3% high on average, and its root-mean-square error in a change was 9%.", "g_per_cm3": 13.4}, "resistivity": {"method": "Calculated by the Kubo–Greenwood formula, in r²SCAN without spin, by our plane-wave PAW DFT code, at 500 eV on a shifted 3×3×3 mesh. The formula's delta function is broadened to a half-width of 0.1 eV at 1/e of its height. The conductivity is averaged over the axes. The structure is VASP's relaxed one, with no thermal motion, so the temperature enters only by the Fermi function. Spin–orbit coupling, localisation beyond the cell, and a real sample's impurities, voids and surfaces are left out.", "known_error": "It narrowly missed our bar on 93 measured amorphous metals with under 40% of Mn, Fe and Co. It was about 10% low on average, and the root-mean-square error of the logarithm was 26% (32% among films), against 53% for one constant. By a split made afterwards, the 71 that are based on transition metals give 21% against 28%, with 83% of clearly different pairs in the right order, where our bar is 85%. All ten that measure over 300 µΩ cm came out at 0.4 to 0.7 of that. Only one of the 93 held nitrogen, and none was a boride or phosphide of an early transition metal.", "at_300_k_microohm_cm": 149.0, "at_other_broadenings_microohm_cm": {"0.05 eV": 159.0, "0.2 eV": 149.0, "0.4 eV": 149.0}, "notes_on_the_results": {"cautions": ["Among the checked alloys that were calculated at 100 to 200 µΩ cm, one constant did as well as this method (22%), so a small difference from another such alloy may not be real."]}}, "density_of_states": {"method": "Our sums over the same levels, in r²SCAN without spin, by our plane-wave PAW DFT code, each broadened by exp(−x²/s²) with s = 0.15 eV, and counting both spins.", "known_error": "It wasn't checked against measurements. A measured Sommerfeld coefficient is larger than the bare one, by the electrons' coupling to vibrations and spins.", "at_the_fermi_level_per_ev_and_atom": 0.74}, "run_times": ["r²SCAN ground state and Kubo–Greenwood sums in our DFT code (100 atoms): 230 s on 16 vCPUs (AMD EPYC)."]}